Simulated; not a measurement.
{"formula": "RbCuMnTe2", "space_group": "I-4m2", "property": "lattice thermal conductivity", "of": {"temperature_K": 300}, "method": {"name": "the phonons' Boltzmann equation with three-phonon, four-phonon and isotope scattering but none by spins, and wave-like tunnelling between branches, on forces from r²SCAN+rVV10", "program": "The DFT code, phono3py 4.13 and FourPhonon 1.3, with our own scripts for the force constants", "known_error": "In our test of r²SCAN near 300 K on 7 crystals with such strongly damped phonons, it was typically a factor of 1.4 from the measured value, and mostly too low. None of those was a metal or a magnet, or held hydrogen."}, "notes": ["The crystal is taken as perfectly ordered, and any mixing of its elements on one kind of site, as in a solid solution, would usually lower the conductivity, and greatly if their masses differ widely.", "The conductivity is a mean over directions, for the perfect lattice as it is at 0 K, whether or not that survives to this temperature.", "The force constants were fitted to the forces in 82 randomly displaced supercells, with Born charges found by perturbation theory with PBEsol+U, on the crystal as relaxed in that, with a U of 3.9 eV on Mn.", "The strongest bonds set the cubic forces' share, which says little of a loosely held atom.", "The carriers' medians are weighted by the heat that each mode carries, and that of the free path needn't be the product of the other two. These medians follow whichever modes still carry the heat, so more scattering can raise them.", "Branches are counted from the lowest at each wavevector.", "The phonons' mesh has 2,890 wavevectors, and a listed mode's share of the heat is that of all its equivalent wavevectors together. The modes nearest Γ also stand for the longer waves that the mesh misses, so their shares, and those of the lowest frequencies, depend on the mesh. The four-phonon rates are sampled at random, so the lifetime and share of a mode that is scattered mostly that way can be far off.", "Tunnelling between branches is in the conductivity, and is left out of the shares of the heat and of the medians.", "The heat capacity and the diffusivity too are the vibrations' alone.", "Wavevectors q are in the reciprocal axes of the conventional cell.", "The values leave out spin–orbit coupling.", "The remaining notes are on the crystal's structure and ground state.", "Without a U, the gap in r²SCAN+rVV10 of a compound with moments on an open d shell can be several times too narrow.", "r²SCAN+rVV10 can choose the wrong magnetic order, or give one to a crystal that really has none."], "caution": "Some of these results are doubtful; see the notes after them.", "values": {"conductivity_W_per_m_K": 1.1, "conductivity_by_axis_W_per_m_K": {"a": 1.4, "b": 1.4, "c": 0.7}, "isotopically_pure_conductivity_W_per_m_K": 1.2, "conductivity_in_100_nm_grains_W_per_m_K": 0.89, "conductivity_by_axis_within_one_100_nm_grain_W_per_m_K": {"a": 1.1, "b": 1.1, "c": 0.52}, "frequency_below_which_heat_is_carried_in_100_nm_grains_cm-1": {"50%": 38, "90%": 71}, "percent_of_heat_by_the_lowest_three_branches_in_100_nm_grains": 77, "lattice_thermal_diffusivity_mm2_per_s": 0.8, "isochoric_heat_capacity_MJ_per_m3_K": 1.44, "heat_carriers": {"median_free_path_nm": 14, "median_speed_km_per_s": 1.5, "median_lifetime_ps": 8.6, "percent_of_heat_capacity_that_carries_half_the_heat": 1.4}, "frequency_below_which_heat_is_carried_cm-1": {"50%": 32, "90%": 66}, "percent_of_heat_by_frequency_cm-1": {"0 to 20": 29, "20 to 30": 14, "30 to 40": 20, "40 to 50": 14, "50 to 60": 9, "60 to 70": 5, "70 to 80": 3, "over 80": 4}, "percent_of_heat_by_branch": {"1": 18, "2": 33, "3": 32, "4": 5, "5": 4, "6": 3, "7 to 15": 6}, "modes_that_carry_the_most_heat": [{"branch": 3, "at": "q = (1/17, 0, 0)", "equivalent_wavevectors": 4, "frequency_cm-1": 15, "speed_km_per_s": 3.3, "lifetime_ps": 90, "percent_of_heat": 7.2}, {"branch": 2, "at": "q = (1/17, 0, 1/5)", "equivalent_wavevectors": 8, "frequency_cm-1": 11, "speed_km_per_s": 1.7, "lifetime_ps": 110, "percent_of_heat": 3.6}, {"branch": 2, "at": "q = (1/17, 1/17, 0)", "equivalent_wavevectors": 4, "frequency_cm-1": 14, "speed_km_per_s": 2.1, "lifetime_ps": 120, "percent_of_heat": 3.3}, {"branch": 3, "at": "q = (0, 0, 1/5)", "equivalent_wavevectors": 2, "frequency_cm-1": 12, "speed_km_per_s": 2.7, "lifetime_ps": 91, "percent_of_heat": 2.4}, {"branch": 3, "at": "q = (1/17, 0, 1/5)", "equivalent_wavevectors": 8, "frequency_cm-1": 19, "speed_km_per_s": 3.0, "lifetime_ps": 17, "percent_of_heat": 1.9}, {"branch": 3, "at": "q = (2/17, 1/17, 1/5)", "equivalent_wavevectors": 16, "frequency_cm-1": 33, "speed_km_per_s": 2.8, "lifetime_ps": 10, "percent_of_heat": 1.4}, {"branch": 2, "at": "q = (1/17, 1/17, 1/5)", "equivalent_wavevectors": 8, "frequency_cm-1": 16, "speed_km_per_s": 2.0, "lifetime_ps": 32, "percent_of_heat": 1.4}, {"branch": 3, "at": "q = (2/17, 0, 0)", "equivalent_wavevectors": 4, "frequency_cm-1": 30, "speed_km_per_s": 3.0, "lifetime_ps": 28, "percent_of_heat": 1.3}], "heat_capacity_weighted_anharmonic_linewidth_percent_of_frequency": 4.4, "that_linewidth_without_four_phonon_scattering_percent": 2.3, "cubic_forces_at_classical_thermal_displacements_percent_of_harmonic": 26, "four_phonon_percent_of_heat_carrying_phonons_scattering": 21, "tunnelling_percent_of_conductivity": 6}, "structure": {"cell": {"a": 4.301, "c": 15.149}, "sites": [["Rb", "2a", 0, 0, 0], ["Cu", "2c", 0, 0.5, 0.25], ["Mn", "2d", 0, 0.5, 0.75], ["Te", "4e", 0, 0, 0.3567]], "relaxed_in": "r²SCAN+rVV10", "starting_structure": "a calculated one, made by putting other elements into a structure from the Materials Project or the Crystallography Open Database and relaxing it with the learned potential PET-OMat"}, "ground_state": {"method": "r²SCAN+rVV10", "program": "dft", "energy_above_hull_meV_per_atom": 0, "magnetic_order": "antiferromagnetic"}, "notes_on_the_results": {"notes": ["The forces are those of the antiferromagnetic state that was calculated, at 0 K. Its spins then have less symmetry than the crystal, so the fit averages the force constants over their domains, and misses the harmonic forces by 0.6%. Heat that the spins carry is left out, and so is their scattering of phonons. That scattering would lower the lattice's part, above all where the spins are disordered. In our test at 300 K, MnF₂, MnO and MnTe, and NiO and Fe₂O₃ with a U, came out at 0.7 to 1.4 times their measured conductivities, but Cr₂O₃ at 3.4 times.", "The conductivity would be 33% higher without four-phonon scattering, and 2% lower in the relaxation-time approximation.", "Our own correction for the longest sound waves, which phono3py's mesh samples poorly, gives 9% of the conductivity.", "The grains' walls are taken to scatter every phonon. The conductivity in grains includes 0.07 W/(m K) of tunnelling, which was calculated again with the walls' scattering added to the modes' widths. The values by axis within one grain include tunnelling.", "Tunnelling isn't calculated again for the mean values without four-phonon scattering and with one isotope of each element, but is held at 0.07 W/(m K).", "By the fitted force constants, the lowest optical mode at Γ is 57 cm⁻¹, moving the atoms mostly perpendicular to c, with 58% of its kinetic energy on Te, 27% on Cu and 13% on Mn; and the lowest mode of the waves that double the cell, at the zone-boundary point q = (0, 0, 1), is 30 cm⁻¹, moving the atoms mostly perpendicular to c, with 64% of its kinetic energy on Te, 22% on Cu and 13% on Mn. Under 40 cm⁻¹ the fit can be off by tens of cm⁻¹, and can hide a weak instability. A mode can be low because its atoms are heavy, so these shares needn't show which atom is held most loosely.", "At 300 K its phonons are strongly damped. Heat then also shifts their frequencies, which is left out, and can change the value by a third or more.", "A separate calculation of its harmonic spectrum, by frozen waves, found no imaginary mode at its own wavevectors."]}, "run_times": {"this_property": ["Drawing of randomly displaced supercells: 1 s on 4 vCPUs (Intel Xeon).", "r²SCAN+rVV10 single point, 86 runs (spin-polarised): from 9 s (40 atoms, 4 k-points) to 85 s (50 atoms, 9 k-points) on 16 vCPUs, summing to 45 min.", "PBEsol+U single point, 2 runs (10 atoms, spin-polarised): 23 s (36 k-points) and 67 s (144 k-points) on 4 vCPUs (Intel Xeon).", "PBEsol+U relaxation (10 atoms, 36 k-points, spin-polarised, 4 steps): 47 s on 4 vCPUs (Intel Xeon).", "PBEsol+U single point with band energies, 2 runs (10 atoms, 144 k-points, spin-polarised): 29 s (bands at 45 k-points) and 49 s (bands at 63 k-points) on 16 vCPUs (Intel Xeon).", "PBEsol+U DFPT permittivity and Born charges with their ground state (10 atoms, 75 k-points, further k-points of its own for the field's response, spin-polarised): 3.0 min on 16 vCPUs (Intel Xeon).", "phono3py and FourPhonon, phonon Boltzmann transport with three-phonon scattering and randomly sampled four-phonon processes, after a fit of force constants to given forces (5 atoms, 2,890 three-phonon q-points): 2.4 min on 16 vCPUs (Intel Xeon).", "Together these used 14 vCPU-hours."]}}